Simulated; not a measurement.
{"formula": "PrAlO3", "space_group": "R-3c", "property": "relaxed structure and ground state", "method": {"name": "r²SCAN+rVV10", "program": "our DFT code", "in_general": "The crystal is relaxed with density functional theory in our DFT code, a plane-wave PAW code, using r²SCAN+rVV10, with spin. That is r²SCAN, a meta-GGA functional, with the nonlocal rVV10 term for dispersion forces. DFT starts from a learned potential's guess (PET-MAD or PET-OMat) where that lies near the starting structure, and from the starting structure too where the guess goes far. A few collinear magnetic orders are tried wherever a moment survives, and the relaxation keeps the starting symmetry unless such an order lowers it. All this is at 0 K, for perfectly ordered crystals, without zero-point energy, spin–orbit coupling or a Hubbard U.", "caveats": ["Holding 4f in the core leaves false steps in formation energy. Beyond La's own error against measurement, our sesquioxides in plain r²SCAN are bound too weakly by 0.4 eV for each Pr, 0.25 for Nd and 0.1 for Sm, and too strongly by up to 0.1 for Tb to Er and 0.2 for Tm.", "The steps are smaller in alloys. The energy above competing phases mostly cancels these steps. A frozen 4f shell overstates the lanthanides' contraction. In our r²SCAN tests against measured cells, insulators' volumes were typically 2% too large with Pr or Nd and 1 to 2% too small with Dy to Tm, against 0.5% too large with Y, La or Lu.", "Our PAW files hold the 4f electrons of Pr in the core, as those of a trivalent ion, so its 4f moments and levels are left out unless a method treats that shell by name."]}, "notes": ["Pr is calculated as trivalent, with its 4f electrons held in the core, so their moment and levels are left out. Its PAW file is pslibrary's, regenerated by Quantum ESPRESSO 7.5's atomic code with an added f projector that was set by agreement with VASP.", "Holding 4f in the core leaves false steps in formation energy. Beyond La's own error against measurement, our sesquioxides in plain r²SCAN are bound too weakly by 0.4 eV for each Pr, 0.25 for Nd and 0.1 for Sm, and too strongly by up to 0.1 for Tb to Er and 0.2 for Tm. Gd's and Lu's, with 4f in the valence, are 0.15 and 0.2 too weak on that scale. The steps are smaller in alloys. The energy above competing phases mostly cancels these steps. A frozen 4f shell overstates the lanthanides' contraction. In our r²SCAN tests against measured cells, insulators' volumes were typically 2% too large with Pr or Nd and 1 to 2% too small with Dy to Tm, against 0.5% too large with Y, La or Lu."], "values": {"volume_Å3_per_atom": 10.67, "density_g_per_cm3": 6.72, "formation_energy_eV_per_atom": -3.634, "band_gap_eV": 4.43, "least_direct_gap_eV": 4.48, "magnetic_order_without_4f_moments": "none"}, "structure": {"cell": {"a": 5.339, "c": 12.963}, "sites": [["Pr", "6a", 0, 0, 0.25], ["Al", "6b", 0, 0, 0], ["O", "18e", 0.4598, 0, 0.25]], "relaxed_in": "r²SCAN+rVV10", "starting_structure": "a calculated one from the Materials Project", "before_relaxation": {"space_group": "R-3c", "cell": {"a": 5.348, "c": 12.972}, "sites": [["Pr", "6a", 0, 0, 0.25], ["Al", "6b", 0, 0, 0], ["O", "18e", 0.4575, 0, 0.25]]}}, "notes_on_the_results": {"notes": ["Relaxed PrAlO₃: space group R-3c, 10 atoms in the primitive cell, 10.67 Å³ per atom, 6.72 g/cm³", "Neighbours: Pr has 12 O (3 at 2.46, 6 at 2.66 and 3 at 2.88 Å) [PrO₁₂ cuboctahedron]. Al has 6 O at 1.89 Å [AlO₆ octahedron]. O has 2 Al at 1.89 Å (167° apart) and 4 Pr (1 at 2.46, 2 at 2.66 and 1 at 2.88 Å). The shortest Pr–Al distance is 3.24 Å, Pr–Pr 3.76 Å and Al–Al 3.76 Å.", "Formation energy: −3.634 eV per atom, from double hcp Pr (space group P6_3/mmc), fcc Al (space group Fm-3m) and O₂ molecules.", "Magnetism: no moments survive from a start with parallel spins. Pr's 4f moment is left out, since its 4f electrons are held in the core.", "Band gap (r²SCAN+rVV10): 4.43 eV, indirect, from the zone-boundary point k = (0, 0.5, 1) to Γ. The least direct gap is 4.48 eV, at Γ. Here k is in the reciprocal axes of the conventional cell."]}, "run_times": {"this_calculation": ["Our DFT code, r²SCAN+rVV10 single point, 2 runs (10 atoms): 5 s (7×7×7 k-mesh) and 8 s (108 k-points, spin-polarised) on 4 vCPUs (AMD EPYC).", "Our DFT code, r²SCAN+rVV10 relaxation (10 atoms, 108 k-points, 6 steps): 13 s on 4 vCPUs (AMD EPYC).", "Our DFT code, r²SCAN+rVV10 single point with band energies, 2 runs (10 atoms, 108 k-points): 5 s (bands at 66 k-points) and 11 s (bands at 8 k-points) on 4 vCPUs (AMD EPYC).", "Together these used 2.8 vCPU-minutes."]}}